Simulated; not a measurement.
{"formula": "CrVO3", "space_group": "R-3", "property": "effective masses", "method": {"name": "r²SCAN+U without spin–orbit coupling or phonons, as the bare bands' conductivity masses, averaged over each edge's carriers at 300 K", "program": "The DFT code and BoltzTraP2 26.3.1"}, "notes": ["A carrier's mass is the harmonic mean over directions.", "The distance to the next band is the least at one k-point, among the states within 0.1 eV of the edge.", "The moments are held in their order, which a real crystal may have lost at 300 K. Another order, even of nearly the same energy, can halve or double a heavy mass.", "Values are capped at 50 mₑ. A heavier mass is only rough, and the interpolation's noise can make it far too light.", "These masses can depend strongly on the U, and with the same U two codes differed by a quarter in one of our tests. Real carriers in such a crystal may hop as small polarons, which are left out.", "The remaining notes are on the crystal's structure and ground state.", "In our tests on oxides, the gap in r²SCAN with a U missed measured ones by 0.5 eV on average, and was about as often too wide as too narrow.", "r²SCAN+U can choose the wrong magnetic order, or give one to a crystal that really has none."], "caution": "Some of these results are doubtful; see the notes after them.", "structure": {"cell": {"a": 4.991, "c": 13.812}, "sites": [["Cr", "6c", 0, 0, 0.1531], ["V", "6c", 0, 0, 0.3504], ["O", "18f", 0.001, 0.3064, 0.7511]], "relaxed_in": "r²SCAN+U (U = 1 eV on Cr and 1 eV on V)", "starting_structure": "a calculated one from the Open Quantum Materials Database"}, "values": {"electron_mass_mₑ": 6.9, "electron_masses_by_direction_mₑ": {"in the ab plane": 4.7, "along c": "over 50"}, "electron_density_of_states_mass_mₑ": 6.3, "effective_density_of_conduction_states_at_300_K_per_cm3": 4e+20, "distance_to_the_next_conduction_band_of_its_spin_eV": 0.22, "hole_mass_mₑ": 20, "hole_masses_by_direction_mₑ": {"in the ab plane": 14, "along c": "over 50"}, "hole_density_of_states_mass_mₑ": 20, "effective_density_of_valence_states_at_300_K_per_cm3": 2.2e+21, "distance_to_the_next_valence_band_of_its_spin_eV": 0.0}, "ground_state": {"method": "r²SCAN+U", "program": "dft", "energy_above_hull_meV_per_atom": 1, "magnetic_order": "antiferromagnetic"}, "notes_on_the_results": {"notes": ["Electrons: 4.66 mₑ in the ab plane and 250 along c, with a harmonic mean of 6.93. Their density-of-states mass, with all bands and valleys, is 6.29 mₑ. At the edge's own wavevector, the next band of its spin lies 0.40 eV higher. Among the states within 0.1 eV of the edge, that vertical distance falls to about 0.22 eV.", "Holes: 14.1 mₑ in the ab plane and 190 along c, with a harmonic mean of 20.4. Their density-of-states mass, with all bands and valleys, is 19.8 mₑ. At the edge's own wavevector, the next band of its spin lies 0.48 eV lower. Among the states within 0.1 eV of the edge, that vertical distance falls to zero.", "The gap of these bands, 1.21 eV, is well under HSE06's, 2.75, but HSE06 can overstate the gaps of such compounds, so either may be the nearer.", "The magnetic cell is twice as large as the crystal's primitive cell. That folds the bands, so the next band can be the same one, brought from another wavevector."], "on_the_method": {"known_error": "We have no test on magnets or on bands as narrow as its electrons' and holes', whose masses depend strongly on the functional and the U, and whose real carriers often hop as small polarons."}}, "run_times": {"this_property": ["r²SCAN+U single point with band energies, 5 runs (20 atoms, 256 k-points, spin-polarised): from 20 s (bands at 1 k-point) to 50 s (bands at 320 k-points) on 16 vCPUs (AMD EPYC), summing to 3.0 min.", "BoltzTraP2, band interpolation and Boltzmann transport (20 atoms, 10 bands, 105 irreducible k-points): 10 s on 4 vCPUs (AMD EPYC).", "Together these used 48 vCPU-minutes."]}}